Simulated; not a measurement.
{"material": "amorphous SiO₂/largely crystalline HfO₂ with an oxide layer of 50% Mo and 50% Y", "family": "dipole layers between amorphous silica and largely crystalline hafnia", "design": {"dopant": "Y", "codopant": "Mo", "share": 50}, "added_cations_1e14_per_cm2": {"Mo": 3.63, "Y": 3.63}, "method": "Learned potentials made this structure. NEP89 quenched the two films, and PET-MAD relaxed them, and then, with every mass set to 25 u, melted the middle of the stack at 5000 K, held it at 3200 K for 4.5 ps, cooled it to 1400 K in 9 ps and then to 100 K, and relaxed it. r²SCAN at 500 eV (PAW, Γ point, dipole correction) then relaxed it for up to 12 steps, towards 0.12 eV/Å. Atoms tagged 0 stayed where the potentials put them, and those tagged 2 moved as one body. The undoped stacks' and crystalline oxides' values were calculated beforehand in the DFT code, with the same PAW files. A threshold shift is the vacuum step of a blank, which is the same stack with a layer of HfO₂, less this stack's.", "check_against_measurements": "This method missed its check: for six elements, differences between mean shifts were 0.32 V off, where 0.25 was allowed and predicting no change gives 0.44. That supports a large change's direction, and not its size. The other quantities are unchecked. No measured shift was compared for Mo. Measured with Y alone, in other stacks: −0.14 V for 0.1 nm of its oxide, and −0.22 V for 0.7 nm (Zheng et al., IEEE Transactions on Electron Devices, 2022).", "limits": "There is no silicon channel, gate metal or fixed charge, and the layer was put at the interface by hand. The potentials have no explicit long-range electrostatics. PET-MAD's energies favour large dipoles more than r²SCAN's do, so it probably exaggerates differences between layers. The slab's free faces can set its gap. The melt's height is fixed by an assumed volume for each oxide, which the added thickness mostly repeats.", "note": "This is one small glass. Its step scatters from glass to glass by 0.6 to 1.2 V, depending on the layer, so only the mean of many is a prediction. A state's shares are as the DFT code divides it among the atoms, and another division would give other shares.", "zero_of_the_shifts": "The blank only adds HfO₂ to HfO₂, which should shift nothing, yet its vacuum step lies 0.26 ± 0.05 V from that of the stack with no layer, for an unknown cause. So the zero of these shifts is unsure by about that much, and those from the blank were mostly more negative than the measured ones. This layer's mean shift is negative from the blank and positive from the stack with no layer, so the calculation doesn't show which way it moves a threshold.", "threshold_shift_of_all_cells_V": {"mean": -0.226, "standard_error": 0.074, "cells": 128, "mean_from_the_stack_with_no_layer": 0.039}, "r2SCAN": {"vacuum_step_hafnia_less_silica_eV": -0.729, "slab_gap_eV": 2.988, "highest_filled_state_shares": {"Si": 0.0, "O": 0.95, "Hf": 0.05, "Mo": 0.0, "Y": 0.0}, "lowest_empty_state_shares": {"Si": 0.0, "O": 0.41, "Hf": 0.05, "Mo": 0.53, "Y": 0.01}, "threshold_shift_V": -0.518, "largest_force_left_eV_per_angstrom": 0.092, "dopants": {"Mo": {"effective_coordination_number": 3.91, "oxygen_bond_angstrom": 1.773, "share_of_its_oxygens_on_Si": 0.06, "share_of_its_oxygens_on_Hf": 0.44}, "Y": {"effective_coordination_number": 5.65, "oxygen_bond_angstrom": 2.281, "share_of_its_oxygens_on_Si": 0.19, "share_of_its_oxygens_on_Hf": 0.57}}, "Si_O_Si_bridges": 44, "oxygens_on_one_Si": 8, "O_O_bonds": 0}, "structure_from_the_learned_potentials": {"cell_angstrom": [10.5, 10.5, 30.0], "elements": "Si O O O O O O Si O Si O O Si O Si Si O O O O O O O Si O Si Si Si O Si O O Si O Si O O O Si Si O O O O O O Si Si O O O O O O Si Si O O O O O Si Si O O O O Si O Si O Si Hf O O Hf O O Hf Hf Hf O O Hf O O Hf O O O O O O Hf Hf O O Hf O O O O O O O O Hf O O Hf O O Hf Hf O O Hf O O O O O O Hf O Hf O O O Hf O O O Hf Hf Hf Hf O O O O O Hf Hf O Mo Y Mo O O O O Mo Y O Y O O Mo O O O Y O O O O O O O", "tags": "11101010101011101001100101010110001111101001011000011100110100110100000121111222111222112121221211121112111222122122121122212111121221212121222211111111111111111111111111", "positions_angstrom": [[8.352, 3.385, 11.621], [2.015, 10.437, 11.009], [0.138, 6.338, 13.624], [4.388, 4.452, 6.121], [9.944, 6.317, 11.014], [7.135, 4.186, 6.054], [2.167, 2.309, 11.838], [8.097, 5.47, 6.43], [7.206, 2.554, 12.306], [2.338, 1.19, 5.866], [6.38, 1.102, 9.883], [5.652, 2.505, 7.499], [5.704, 7.532, 9.679], [5.75, 9.076, 10.22], [9.717, 0.749, 18.176], [0.326, 8.301, 8.491], [8.157, 8.129, 11.789], [5.387, 7.601, 8.099], [7.51, 8.94, 7.032], [6.688, 10.191, 12.339], [4.113, 2.979, 13.787], [2.685, 3.723, 7.834], [7.8, 0.941, 7.623], [0.793, 2.968, 11.142], [9.202, 10.196, 5.477], [5.849, 0.012, 10.98], [0.176, 9.542, 5.808], [10.207, 5.472, 12.382], [9.549, 5.746, 5.729], [3.059, 1.147, 11.054], [8.884, 4.576, 12.613], [5.148, 8.707, 5.837], [6.307, 1.23, 8.27], [0.181, 9.492, 7.422], [1.758, 8.848, 11.086], [0.248, 6.659, 16.437], [9.514, 8.369, 9.459], [7.078, 6.648, 9.83], [7.356, 5.186, 9.163], [5.132, 10.328, 6.093], [9.762, 2.519, 11.368], [1.743, 5.409, 5.893], [5.978, 4.854, 8.335], [0.978, 4.421, 11.956], [0.517, 6.892, 7.7], [3.394, 1.753, 9.584], [4.199, 7.092, 12.116], [0.481, 6.482, 6.126], [0.49, 7.967, 5.341], [2.345, 2.781, 5.408], [3.814, 0.568, 5.548], [4.589, 6.754, 10.561], [1.594, 8.376, 9.532], [4.796, 5.022, 17.504], [2.765, 4.144, 6.263], [6.256, 7.944, 6.768], [7.824, 4.069, 10.226], [5.59, 7.773, 12.756], [8.501, 5.274, 8.005], [4.472, 0.643, 11.631], [6.557, 0.323, 5.43], [7.849, 10.387, 6.361], [7.01, 8.641, 12.841], [0.274, 8.645, 11.804], [1.267, 0.123, 5.236], [1.031, 2.787, 9.551], [5.297, 0.058, 7.719], [2.272, 2.344, 8.579], [1.971, 1.234, 7.449], [5.749, 4.013, 6.945], [7.004, 6.656, 6.15], [9.52, 7.879, 11.001], [10.028, 2.226, 24.329], [2.326, 4.924, 15.554], [7.1, 4.01, 21.074], [1.049, 9.089, 20.495], [9.906, 4.098, 20.723], [3.63, 3.975, 24.755], [2.188, 7.474, 23.234], [4.779, 5.723, 24.322], [3.633, 3.808, 18.959], [9.834, 5.702, 18.734], [7.812, 8.534, 18.643], [10.026, 5.725, 24.337], [6.028, 5.724, 22.737], [6.07, 0.473, 24.703], [0.522, 5.852, 20.545], [1.954, 4.106, 21.05], [8.879, 7.476, 24.764], [3.53, 7.5, 17.29], [8.882, 0.482, 24.764], [4.584, 2.44, 17.74], [8.88, 3.974, 24.759], [4.777, 9.221, 24.327], [6.686, 9.116, 20.125], [0.778, 9.219, 22.752], [9.413, 8.708, 16.504], [6.1, 5.948, 20.59], [3.621, 5.796, 12.899], [0.821, 3.977, 24.702], [4.216, 5.453, 20.073], [7.307, 7.46, 21.158], [2.096, 7.24, 21.095], [3.306, 9.222, 22.94], [5.196, 7.776, 19.796], [10.288, 9.935, 19.002], [2.675, 4.146, 13.638], [8.558, 2.227, 22.94], [0.822, 0.475, 24.702], [7.444, 7.476, 23.23], [3.121, 10.334, 16.946], [3.63, 7.473, 24.754], [10.029, 9.225, 24.339], [6.421, 1.645, 17.527], [8.557, 9.228, 22.953], [3.302, 5.724, 22.938], [8.505, 4.066, 19.235], [0.785, 2.224, 22.746], [2.11, 8.524, 14.944], [7.241, 0.363, 21.137], [0.776, 5.728, 22.75], [3.309, 2.222, 22.945], [6.071, 3.98, 24.702], [0.845, 2.485, 20.56], [3.631, 0.472, 24.758], [3.267, 7.25, 19.308], [10.027, 7.626, 20.592], [0.199, 1.076, 16.874], [2.973, 9.225, 19.734], [7.444, 0.477, 23.236], [1.654, 0.592, 20.966], [8.556, 5.727, 22.949], [6.07, 7.47, 24.698], [9.74, 7.782, 18.278], [7.441, 3.977, 23.23], [6.219, 2.056, 20.728], [4.777, 2.224, 24.334], [5.698, 0.25, 18.988], [6.031, 2.23, 22.752], [7.084, 5.463, 18.939], [0.82, 7.476, 24.712], [6.031, 9.22, 22.745], [2.192, 3.973, 23.229], [2.194, 0.473, 23.231], [7.815, 8.661, 14.238], [3.423, 8.826, 16.091], [6.162, 2.376, 14.111], [6.398, 5.091, 16.732], [0.1, 3.848, 16.78], [6.134, 4.42, 15.121], [1.213, 7.732, 18.783], [6.96, 6.734, 16.48], [10.457, 1.633, 15.105], [10.345, 8.283, 14.581], [2.95, 8.17, 11.938], [3.426, 0.7, 18.999], [7.3, 2.448, 19.178], [2.096, 5.284, 18.499], [1.132, 5.199, 16.866], [9.837, 2.058, 19.165], [7.557, 3.684, 17.159], [2.078, 2.487, 18.941], [7.279, 9.162, 16.317], [6.342, 0.854, 15.728], [8.862, 2.19, 14.834], [8.233, 0.529, 17.578], [0.083, 0.101, 14.262], [5.027, 8.896, 15.411], [4.358, 2.446, 20.321], [1.136, 2.778, 14.377]]}, "structure_after_r2SCAN": {"cell_angstrom": [10.5, 10.5, 30.0], "elements": "Si O O O O O O Si O Si O O Si O Si Si O O O O O O O Si O Si Si Si O Si O O Si O Si O O O Si Si O O O O O O Si Si O O O O O O Si Si O O O O O Si Si O O O O Si O Si O Si Hf O O Hf O O Hf Hf Hf O O Hf O O Hf O O O O O O Hf Hf O O Hf O O O O O O O O Hf O O Hf O O Hf Hf O O Hf O O O O O O Hf O Hf O O O Hf O O O Hf Hf Hf Hf O O O O O Hf Hf O Mo Y Mo O O O O Mo Y O Y O O Mo O O O Y O O O O O O O", "tags": "11101010101011101001100101010110001111101001011000011100110100110100000121111222111222112121221211121112111222122122121122212111121221212121222211111111111111111111111111", "positions_angstrom": [[8.318, 3.364, 11.586], [1.974, 10.452, 11.032], [0.049, 6.373, 13.557], [4.388, 4.452, 6.121], [9.891, 6.305, 10.954], [7.135, 4.186, 6.054], [2.134, 2.331, 11.821], [8.097, 5.47, 6.43], [7.152, 2.538, 12.238], [2.338, 1.19, 5.866], [6.364, 1.092, 9.877], [5.652, 2.505, 7.499], [5.685, 7.524, 9.675], [5.709, 9.069, 10.207], [9.594, 0.932, 18.052], [0.326, 8.301, 8.491], [8.142, 8.123, 11.766], [5.387, 7.601, 8.099], [7.51, 8.94, 7.032], [6.667, 10.168, 12.303], [4.033, 3.017, 13.765], [2.685, 3.723, 7.834], [7.8, 0.941, 7.623], [0.757, 2.968, 11.116], [9.202, 10.196, 5.477], [5.816, 0.006, 10.969], [0.176, 9.542, 5.808], [10.145, 5.475, 12.334], [9.549, 5.746, 5.729], [3.031, 1.153, 11.062], [8.832, 4.566, 12.571], [5.148, 8.707, 5.837], [6.307, 1.23, 8.27], [0.181, 9.492, 7.422], [1.741, 8.859, 11.078], [0.161, 6.822, 16.268], [9.502, 8.374, 9.435], [7.063, 6.642, 9.835], [7.354, 5.188, 9.158], [5.132, 10.328, 6.093], [9.731, 2.503, 11.347], [1.743, 5.409, 5.893], [5.978, 4.854, 8.335], [0.918, 4.432, 11.902], [0.517, 6.892, 7.7], [3.38, 1.75, 9.59], [4.171, 7.078, 12.069], [0.481, 6.482, 6.126], [0.49, 7.967, 5.341], [2.345, 2.781, 5.408], [3.814, 0.568, 5.548], [4.557, 6.73, 10.518], [1.592, 8.4, 9.52], [4.638, 5.247, 17.338], [2.765, 4.144, 6.263], [6.256, 7.944, 6.768], [7.816, 4.045, 10.186], [5.573, 7.733, 12.702], [8.501, 5.274, 8.005], [4.444, 0.64, 11.624], [6.557, 0.323, 5.43], [7.849, 10.387, 6.361], [6.969, 8.625, 12.8], [0.254, 8.629, 11.774], [1.267, 0.123, 5.236], [1.014, 2.777, 9.53], [5.297, 0.058, 7.719], [2.272, 2.344, 8.579], [1.971, 1.234, 7.449], [5.749, 4.013, 6.945], [7.004, 6.656, 6.15], [9.496, 7.871, 10.97], [9.897, 2.456, 24.174], [2.2, 4.99, 15.466], [6.966, 4.239, 20.914], [0.932, 9.314, 20.357], [9.772, 4.302, 20.566], [3.499, 4.205, 24.6], [2.057, 7.704, 23.078], [4.648, 5.953, 24.166], [3.5, 4.018, 18.803], [9.682, 5.913, 18.588], [7.658, 8.742, 18.504], [9.895, 5.955, 24.182], [5.897, 5.954, 22.582], [5.939, 0.703, 24.548], [0.386, 6.054, 20.406], [1.824, 4.322, 20.887], [8.748, 7.706, 24.609], [3.369, 7.72, 17.116], [8.751, 0.712, 24.608], [4.476, 2.656, 17.587], [8.748, 4.204, 24.604], [4.646, 9.451, 24.172], [6.535, 9.338, 19.989], [0.647, 9.449, 22.597], [9.307, 8.881, 16.4], [5.954, 6.177, 20.432], [3.57, 5.794, 12.838], [0.69, 4.207, 24.547], [4.083, 5.671, 19.893], [7.17, 7.684, 21.0], [1.977, 7.463, 20.939], [3.175, 9.452, 22.784], [5.047, 7.999, 19.654], [10.148, 10.126, 18.887], [2.594, 4.167, 13.585], [8.426, 2.456, 22.785], [0.691, 0.705, 24.547], [7.312, 7.706, 23.075], [3.018, 10.54, 16.739], [3.499, 7.703, 24.599], [9.898, 9.455, 24.184], [6.304, 1.835, 17.414], [8.426, 9.458, 22.798], [3.171, 5.954, 22.783], [8.356, 4.271, 19.086], [0.654, 2.454, 22.591], [1.987, 8.721, 14.748], [7.084, 0.59, 20.984], [0.645, 5.958, 22.595], [3.178, 2.452, 22.79], [5.94, 4.21, 24.547], [0.721, 2.698, 20.403], [3.5, 0.702, 24.603], [3.124, 7.477, 19.144], [9.908, 7.834, 20.452], [0.083, 1.217, 16.746], [2.826, 9.454, 19.553], [7.313, 0.706, 23.08], [1.522, 0.814, 20.818], [8.424, 5.957, 22.794], [5.939, 7.7, 24.543], [9.597, 7.981, 18.181], [7.31, 4.207, 23.075], [6.081, 2.298, 20.588], [4.646, 2.454, 24.179], [5.554, 0.431, 18.806], [5.9, 2.46, 22.596], [6.929, 5.664, 18.784], [0.689, 7.706, 24.556], [5.9, 9.45, 22.59], [2.061, 4.203, 23.074], [2.062, 0.702, 23.076], [7.757, 8.664, 14.197], [3.304, 9.025, 15.893], [6.128, 2.564, 14.075], [6.249, 5.304, 16.595], [-0.098, 4.024, 16.652], [6.014, 4.654, 14.968], [1.078, 7.929, 18.641], [6.832, 6.939, 16.369], [10.294, 1.729, 14.983], [10.216, 8.364, 14.489], [2.949, 8.181, 11.894], [3.298, 0.915, 18.792], [7.213, 2.614, 19.06], [1.931, 5.473, 18.36], [0.98, 5.341, 16.731], [9.73, 2.247, 19.019], [7.383, 3.867, 17.028], [1.947, 2.699, 18.769], [7.163, 9.34, 16.224], [6.246, 1.013, 15.626], [8.71, 2.346, 14.745], [8.118, 0.717, 17.453], [-0.142, 0.204, 14.129], [4.918, 9.067, 15.232], [4.225, 2.657, 20.154], [1.018, 2.838, 14.279]]}, "run_times": ["melt and quench of 2 cells with the learned potential PET-MAD, 64 runs (170 atoms): 2,051 to 5,493 s each on 4 vCPUs (AMD EPYC, Intel Xeon).", "r²SCAN relaxation, 128 runs (170 atoms): 131 to 1,350 s each on 16 vCPUs (AMD EPYC, Intel Xeon).", "HSE06 single point, 4 runs (170 atoms): 487 to 845 s each on 16 vCPUs (AMD EPYC, Intel Xeon)."]}